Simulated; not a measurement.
{"formula": "Rb3La2CeS6", "space_group": "C2/m", "property": "relaxed structure and formation energy", "method": {"name": "r²SCAN+rVV10", "program": "dft", "known_error": "On compounds with a large volume per atom in our tests, it missed measured formation enthalpies by 0.06 eV per atom and volumes by 1.7% on average. Its competing phases and elements may have used any of our builds. Put on one zero, their energies agreed within 0.13 meV per atom in nine of ten, but about one magnetic run in fifty ended in another state."}, "notes": ["A learned potential took the relaxation's first steps, and DFT finished it. No distortion of lower symmetry was looked for, except any that an order of spins or orbitals brings, so the crystal may be unstable against one.", "The hull is built from a list of measured and predicted phases of these elements, in the same method. Most of those were relaxed by a learned potential and then loosely by DFT, which in a few left the potential's cell as it was.", "A label such as Rb1 counts that element's sites, in the structure's order.", "The formation energy is relative to bcc Rb, double hcp La, fcc Ce and orthorhombic S₈.", "Our list of phases has no other structure of this formula, so none was compared.", "r²SCAN leaves the 4f electron of trivalent Ce at the Fermi level, which can make an insulator a metal. A partly filled 4f shell has several states in r²SCAN, and a calculation can end in one that is up to 0.1 eV per atom above the lowest.", "r²SCAN+rVV10 can choose the wrong magnetic order, or give one to a crystal that really has none.", "The moment on Ce is the spin alone, without the orbital moment, which opposes the spin and is usually larger."], "caution": "Some of these results are doubtful; see the notes after them.", "values": {"formation_energy_eV_per_atom": -2.169, "energy_above_hull_meV_per_atom": 0, "cohesive_energy_eV_per_atom": 4.98, "band_gap_eV": 0.89, "gap_is_direct": true, "least_direct_gap_eV": 0.89, "density_g_per_cm3": 3.98, "volume_Å3_per_atom": 30.11, "magnetic_order": "ferromagnetic", "kind_of_order_is_decided_in_this_method": false, "net_moment_μB_per_formula_unit": 1.0, "dimensions_of_bonding": 3, "is_polar": false, "nearest_neighbours_Å": {"Ce–S": 2.88, "La–S": 2.91, "Rb–S": 3.35}, "neighbours": {"Rb1": "6 S (4 at 3.35 and 2 at 3.37 Å) [RbS₆ octahedron, angles 79 to 101°]", "Rb2": "6 S (4 at 3.35 and 2 at 3.37 Å) [RbS₆ octahedron, angles 79 to 101°]", "La": "6 S at 2.91 Å [LaS₆ octahedron, angles 84 to 95°]", "Ce": "6 S at 2.88 Å [CeS₆ octahedron, angles 85 to 95°]", "S1": "1 Ce at 2.88 Å, 2 La at 2.91 Å and 3 Rb (2 at 3.35 and 1 at 3.37 Å)", "S2": "1 Ce at 2.88 Å, 2 La at 2.91 Å and 3 Rb (2 at 3.35 and 1 at 3.37 Å)"}, "lowest_mixture_of_other_formulas": [{"formula": "RbLaS2", "space_group": "R-3m", "share_of_atoms": 0.667, "formation_energy_eV_per_atom": -2.191, "structure_is_from": "the Materials Project"}, {"formula": "RbCeS2", "space_group": "R-3m", "share_of_atoms": 0.333, "formation_energy_eV_per_atom": -2.128, "structure_is_from": "the Materials Project"}], "energy_above_that_mixture_meV_per_atom": 0}, "structure": {"cell": {"a": 7.41, "b": 12.835, "c": 7.989, "beta": 108.01}, "sites": [["Rb", "2a", 0, 0, 0], ["Rb", "4g", 0, 0.3333, 0], ["La", "4h", 0, 0.1666, 0.5], ["Ce", "2d", 0, 0.5, 0.5], ["S", "4i", 0.2363, 0, 0.7004], ["S", "8j", 0.232, 0.3347, 0.7004]], "relaxed_in": "r²SCAN+rVV10", "before_relaxation": {"source": "a calculated one from the Alexandria database", "space_group": "C2/m", "cell": {"a": 7.455, "b": 12.913, "c": 8.07, "beta": 107.94}, "sites": [["Rb", "2a", 0, 0, 0], ["Rb", "4g", 0, 0.333, 0], ["La", "4h", 0, 0.1666, 0.5], ["Ce", "2d", 0, 0.5, 0.5], ["S", "4i", 0.2357, 0, 0.6968], ["S", "8j", 0.2306, 0.335, 0.6968]]}}, "notes_on_the_results": {"notes": ["Through its 6 S, La shares edges with 3 La and 3 Ce. Through its 6 S, Ce shares edges with 6 La. That count leaves out Rb.", "The magnetic order is undecided, since the lowest states are too close to rank with confidence. The spins lie 7.4 Å or more apart and hardly couple, so they would be paramagnetic at all but the lowest temperatures.", "The band gap is direct, at the zone-boundary point k = (0, 1, 0). Both edges of the gap belong to the majority spin. The valence bands are as high at Γ, to within 0.01 eV. Here k is in the reciprocal axes of the conventional cell.", "Beside the open 4f shell of trivalent Ce, the gap in r²SCAN+rVV10 usually opens at the 4f levels, and one of this size was typically a third of HSE06's in our tests."]}, "run_times": {"relaxation_and_ground_state": ["The learned potential PET-MAD, first guess at the structure, which DFT may not use (12 atoms): 12 s on 4 vCPUs (AMD EPYC).", "r²SCAN+rVV10 single point, 5 runs (12 atoms): from 24 s (36 k-points, light settings) to 41 s (40 k-points, spin-polarised, light settings) on 4 vCPUs (Intel Xeon), summing to 2.8 min.", "r²SCAN+rVV10 single point, 8 runs (spin-polarised): from 6 s (24 atoms, 18 k-points, light settings) to 20 s (12 atoms, 144 k-points) on 16 vCPUs, summing to 1.7 min.", "r²SCAN+rVV10 relaxation (12 atoms, 60 k-points, spin-polarised, 5 steps): 14 s on 16 vCPUs (AMD EPYC).", "r²SCAN+rVV10 single point with band energies, 2 runs (12 atoms, 108 k-points, spin-polarised): 13 s (bands at 17 k-points) and 21 s (bands at 111 k-points) on 16 vCPUs (AMD EPYC).", "Together these used 53 vCPU-minutes."]}}